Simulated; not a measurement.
{"formula": "CrSnSbO6", "space_group": "P4_2nm", "property": "band gap and magnetic moments under pressure", "method": {"name": "r²SCAN+U (U = 1 eV on Cr), from cells of slightly less and more volume with the shape and atoms relaxed, at 0 K", "program": "dft", "known_error": "In our tests of r²SCAN on nine mostly stiff crystals without moments, the gap's dE/d ln V was on average 1.0 eV from the measured one and its dE/dP 7 meV per GPa, though a soft crystal's error per GPa can be many times that, and those tests say nothing of a magnet's slopes."}, "notes": ["The slopes leave out spin–orbit coupling, which can change them.", "The remaining notes are on the crystal's structure and ground state.", "In our tests on oxides, the gap in r²SCAN with a U missed measured ones by 0.5 eV on average, and was about as often too wide as too narrow.", "r²SCAN+U can choose the wrong magnetic order, or give one to a crystal that really has none."], "values": {"gap_slope_with_pressure_meV_per_GPa": 27.2, "gap_slope_with_log_volume_eV": -5.82, "least_direct_gap_slope_with_log_volume_eV": -6.01, "log_moment_slope_with_log_volume": 0.16, "hydrostatic_bulk_modulus_GPa": 214}, "structure": {"cell": {"a": 4.654, "c": 9.33}, "sites": [["Cr", "2a", 0, 0, 0], ["Sn", "2a", 0, 0, 0.3325], ["Sb", "2a", 0, 0, 0.666], ["O", "4c", 0.1884, 0.1884, 0.8322], ["O", "4c", 0.197, 0.197, 0.5044], ["O", "4c", 0.1973, 0.1973, 0.1627]], "relaxed_in": "r²SCAN+U (U = 1 eV on Cr)", "starting_structure": "a calculated one from the Materials Project"}, "ground_state": {"method": "r²SCAN+U", "program": "dft", "energy_above_hull_meV_per_atom": 0, "band_gap_eV": 2.32, "band_gap_with_spin_orbit_eV": 2.32, "magnetic_order": "antiferromagnetic"}, "notes_on_the_results": {"notes": ["With 2% less and more volume (steps of 0.02 in ln V), and the shape and atoms relaxed, in the same magnetic order, the pressure changes by +4.49 and −4.06 GPa, which is a bulk modulus of 214 GPa. Each 1% of volume changes a by 0.40% and c by 0.21%.", "The r²SCAN+U gap changes by +118 meV when squeezed and by −115 meV when stretched, so dE/d ln V is −5.82 eV and dE/dP is 27.2 meV per GPa.", "The least direct gap changes by +121 meV when squeezed and by −120 meV when stretched, so its dE/d ln V is −6.01 eV and its dE/dP is 28.1 meV per GPa.", "The integral of the spin density's size, which is 0.35 μB per atom, changes by −0.31% when squeezed and by +0.33% when stretched, so d ln m/d ln V is 0.16."]}, "run_times": {"this_property": ["r²SCAN+U relaxation in a fixed cell, 7 runs (36 atoms, 90 k-points, spin-polarised): from 89 s (2 steps) to 2.4 min (4 steps) on 16 vCPUs (AMD EPYC), summing to 13 min.", "r²SCAN+U single point with band energies, 3 runs (36 atoms, 90 k-points, spin-polarised): from 83 s (bands at 46 k-points) to 2.1 min (bands at 80 k-points) on 16 vCPUs (AMD EPYC), summing to 5.3 min.", "Together these used 4.9 vCPU-hours."]}}